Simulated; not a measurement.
{"formula": "K5NaP2", "space_group": "P6_3/mmc", "property": "band gap", "method": {"name": "HSE06, without phonons or spin–orbit coupling, but for the values that name the coupling", "program": "dft", "known_error": "In our tests on 27 semiconductors to which it gave under 1 eV, HSE06 missed the measured gap by 0.2 eV on average."}, "structure": {"cell": {"a": 5.702, "c": 19.714}, "sites": [["K", "2c", "1/3", "2/3", 0.25], ["K", "4e", 0, 0, 0.1209], ["K", "4f", "1/3", "2/3", 0.0514], ["Na", "2d", "1/3", "2/3", 0.75], ["P", "4f", "1/3", "2/3", 0.6154]], "relaxed_in": "r²SCAN+rVV10", "starting_structure": "a calculated one from the Alexandria database"}, "values": {"band_gap_eV": 0.72, "gap_type": "indirect", "valence_top_at": "M", "conduction_bottom_at": "Γ", "least_direct_gap_eV": 0.8, "least_direct_gap_at": "Γ", "band_gap_with_spin_orbit_eV": 0.72}, "ground_state": {"method": "r²SCAN+rVV10", "program": "dft", "energy_above_hull_meV_per_atom": 57, "band_gap_eV": 0.48, "magnetic_order": "none"}, "notes_on_the_results": {"notes": ["Spin–orbit coupling doesn't change the gap in r²SCAN on this structure, and so is taken not to change HSE06's."]}, "run_times": {"this_property": ["HSE06 single point with band energies (16 atoms, 50 k-points, bands at 4 k-points): 28 s on 32 vCPUs (Intel Xeon).", "r²SCAN single point, 2 runs (16 atoms): 12 s (32 k-points) and 16 s (98 k-points) on 4 vCPUs (Intel Xeon).", "r²SCAN single point with band energies (16 atoms, 72 k-points, bands at 47 k-points): 18 s on 16 vCPUs (Intel Xeon).", "r²SCAN single point with band energies (16 atoms, 72 k-points, bands at 8 k-points): 15 s on 4 vCPUs (Intel Xeon).", "r²SCAN+SOC single point with band energies (16 atoms, 50 k-points, with a search for the band edges over many further k-points): 25 s on 16 vCPUs (Intel Xeon).", "Together these used 29 vCPU-minutes.", "Of these, the runs added for a study of the band edges with spin–orbit coupling (methods run: r²SCAN, r²SCAN+SOC) used 14 vCPU-minutes.", "A calculation may also rest on runs that weren't added for it."]}}